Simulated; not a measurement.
{"formula": "V2MoO8", "space_group": "C2/m", "property": "surface energy and band edges", "of": {"face": "(2 0 1)", "terminations": ["MoO, with O at 0.43 Å beneath it as cut", "O, with O at 0.29 Å and O at 1.09 Å beneath it as cut"]}, "method": {"name": "r²SCAN on a slab", "program": "dft"}, "notes": ["The cut breaks 5.2 Mo–O (1.89 to 1.93 Å) and 5.2 V–O (2.27 Å) bonds per nm², for the two new faces together.", "The slab's two sides differ, so its energy and stress are their means, and any pair of numbers is in the order of the terminations.", "The slab is bare and stoichiometric. A learned potential (PET-OMat) chose its cut.", "The remaining notes are on the crystal's structure and ground state.", "A real form can lie above another if it is made at high pressure or temperature. DFT can also misrank two forms, as r²SCAN puts rutile above anatase, and hcp Co above bcc."], "caution": "Some of these results are doubtful; see the notes after them.", "values": {"mean_surface_energy_J_per_m2": null, "ionisation_energy_eV": null, "electron_affinity_eV": null}, "structure": {"cell": {"a": 19.188, "b": 3.71, "c": 3.857, "beta": 90.21}, "sites": [["V", "4i", 0.1896, 0, 0.0909], ["Mo", "2a", 0, 0, 0], ["O", "2b", 0, 0.5, 0], ["O", "2c", 0, 0, 0.5], ["O", "4i", 0.0987, 0, 0.0044], ["O", "4i", 0.189, 0, 0.5025], ["O", "4i", 0.2913, 0, 0.9935]], "relaxed_in": "r²SCAN", "starting_structure": "a calculated one from the Materials Project", "slab": {"atoms": 55, "thickness_A": 17.9, "surface_cell": {"a": 3.71, "b": 10.52, "gamma": 79.8}}}, "ground_state": {"method": "r²SCAN", "program": "dft", "energy_above_hull_meV_per_atom": 72, "magnetic_order": "none"}, "notes_on_the_results": {"notes": ["As cut, the slab seems to have an electric field inside, from a polar cut or from charge that passes between its sides, and it wasn't relaxed. Another termination of this face needn't have one. Such a field tilts a slab's levels, and makes its energy depend on its thickness. So its figures are unreliable, and none is given as a value.", "The remaining notes are on the crystal's structure and ground state.", "Another structure of this formula, one from the Materials Project in space group Cm, lies 48 meV per atom below the crystal.", "In r²SCAN, a gap as narrow as this crystal's is often half the real one, or less."], "on_the_method": {"known_error": "None applies, since it gives no value."}}, "run_times": {"this_property": ["The learned potential PET-OMat, first guess at the structure, which DFT may not use (11 atoms): 8 s on 4 vCPUs (AMD EPYC).", "The learned potential PET-OMat, screening and relaxations of candidate slabs, 3 runs (at most 128 atoms): from 2.3 min (1 face) to 12 min (15 faces) on 16 vCPUs (AMD EPYC), summing to 17 min.", "r²SCAN single point, 16 runs: from 15 s (11 atoms, 400 k-points) to 7.3 min (132 atoms, 30 k-points, cell with vacuum) on 16 vCPUs, summing to 38 min.", "r²SCAN single point (11 atoms, 240 k-points): 18 s on 4 vCPUs (AMD EPYC).", "r²SCAN relaxation in a fixed cell, 6 runs (cell with vacuum): from 73 s (88 atoms, 6 k-points, 10 steps) to 7.6 min (132 atoms, 20 k-points, 10 steps) on 16 vCPUs (AMD EPYC), summing to 17 min.", "HSE06 single point with band energies (11 atoms, 100 k-points, bands at 1 k-point): 16 s on 16 vCPUs (AMD EPYC).", "HSE06 single point, 2 runs: 53 s (11 atoms, 100 k-points) and 2.9 h (66 atoms, 6 k-points, cell with vacuum) on 16 vCPUs.", "r²SCAN single point with band energies, 2 runs (11 atoms, bands at 1 k-point): 8 s (100 k-points) and 10 s (192 k-points) on 4 vCPUs (AMD EPYC).", "HSE06 single point, unfinished (88 atoms, 6 k-points, cell with vacuum): 5.0 h on 32 vCPUs (Intel Xeon).", "Together these used 227 vCPU-hours.", "These runs were for 5 cuts of its faces together."]}}